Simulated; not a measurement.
{"material": "amorphous Si₆₄P₂₀B₉Al₇ oxide", "family": "silicate glasses and oxynitrides", "design": {"base": "Si", "second": "Al", "second_percent": 7, "third": "B", "third_percent": 9, "fourth": "P", "fourth_percent": 20, "nitrogen": 0}, "nominal_atomic_percent": {"Al": 2.32, "B": 2.98, "O": 66.89, "P": 6.62, "Si": 21.19}, "method": "One cell of this glass, which learned potentials quenched from the melt and DFT then relaxed. One cell's values scatter about the glass's. Springs kept the hot anions from pairing. So fast a quench leaves more disorder than a real glass has, and the composition may really crystallise or unmix. VASP then calculated the cells in r²SCAN+rVV10 at one k-point, without spin. A learned potential proposes how the ions follow a strain or a field, and directions in which it slides are pinned. That can leave one cell's modulus a fifth too high. The moduli are Voigt's averages, an upper bound. Neighbours are counted within 1.32 times the cation's usual distance to its three nearest anions, and their means are over the cations. The mean bond length averages each kind of bond's median. The formation energy is from the elements' crystals and molecules, with no correction. The electrons' responses are plain r²SCAN's. The spectrum is of independent electrons on a finer mesh, with the empty bands raised by HSE06's shift. Tauc's line is fitted where α is 30,000 to 200,000 per cm, and no gap is given where it ends well below the cells' lowest transitions. The index is at 633 nm, from ε∞ in a finite field, with that spectrum's dispersion.", "check_against_measurements": {"summary": "Against measurements on dense films and bulk glasses of oxides and oxynitrides, this method's mean error, and its root-mean-square error in a change, were: density 1% low and 5% (45 cases); Young's modulus 18% low and 21% (29 cases); index 1% high and 3% (34 cases); dielectric constant κ 3% low and 37% (76 cases); Tauc gap 13% low and 23% (31 cases, and 1 with no value). Over amorphous materials of all sorts, they were 1% high and 2% for 50 bond lengths, and 1% high and 13% for 53 coordination numbers. No formation energy or thermal conductivity was compared.", "properties": {"density": {"bar": "met", "least_change_taken_as_resolved": "12%"}, "Young's modulus": {"bar": "missed, with an error in a change of 21% (23% among films), against a bar of 11% and 64% for predicting no change", "least_change_taken_as_resolved": "26%"}, "refractive index": {"bar": "missed, with an error in a change of 4.1% among films, against a bar of 3.5% and 19% for predicting no change", "least_change_taken_as_resolved": "7%"}, "dielectric constant κ": {"bar": "missed, with an error in a change of 37% (45% among films), against a bar of 15% and 90% for predicting no change", "least_change_taken_as_resolved": "45%"}, "Tauc gap": {"bar": "missed, with an error in a change of 23%, against a bar of 9% and 39% for predicting no change", "least_change_taken_as_resolved": "26%"}, "mean bond length": {"bar": "missed, with an error in a change of 2.7% among films, against a bar of 2% and 22% for predicting no change", "least_change_taken_as_resolved": "4%"}, "mean coordination number": {"bar": "missed, with an error in a change of 13% (15% among films), against a bar of 10% and 69% for predicting no change", "least_change_taken_as_resolved": "17%"}}}, "atoms_in_the_cell": {"Al": 2, "B": 3, "O": 67, "P": 7, "Si": 21}, "density_g_per_cm3": 2.299, "youngs_modulus_gpa": 70.812, "mean_coordination": 3.939, "mean_bond_length_angstrom": 1.593, "formation_energy_ev_per_atom": -2.763, "static_dielectric_constant": 4.155, "refractive_index": 1.481, "tauc_gap_ev": 7.618, "bulk_modulus_gpa": 41.033, "shear_modulus_gpa": 29.204, "electronic_dielectric_constant": 2.172, "hse06_gap_between_levels_at_gamma_ev": 6.691, "failures": [], "structure_from_the_learned_potential": {"cubic_cell_side_angstrom": 11.217, "positions_angstrom": {"Al": [[8.951, 2.752, 10.136], [7.61, 7.247, 5.107]], "B": [[5.093, 6.577, 9.681], [4.656, 6.499, 2.516], [1.986, 8.61, 1.047]], "O": [[6.664, 9.717, 2.854], [5.732, 5.574, 10.36], [7.481, 6.305, 0.927], [10.572, 3.312, 9.831], [4.202, 9.65, 4.069], [4.019, 3.642, 0.093], [7.814, 3.312, 3.204], [3.394, 3.438, 6.634], [3.008, 9.485, 8.901], [5.348, 1.927, 7.111], [1.231, 3.947, 5.277], [5.115, 7.711, 2.624], [7.315, 10.904, 9.235], [3.094, 9.275, 0.402], [8.596, 0.329, 2.146], [0.634, 1.164, 8.78], [10.452, 9.87, 3.339], [1.352, 9.795, 1.92], [2.1, 5.782, 6.854], [2.269, 7.564, 1.967], [3.107, 5.087, 9.406], [7.395, 0.532, 6.804], [9.24, 1.103, 10.853], [6.855, 10.695, 0.501], [7.918, 4.03, 10.703], [8.009, 6.408, 9.561], [4.274, 7.447, 10.322], [1.979, 2.903, 10.157], [8.23, 2.144, 8.647], [4.774, 2.883, 3.843], [0.929, 10.175, 7.374], [2.66, 8.242, 6.634], [2.015, 2.868, 3.119], [5.476, 0.186, 5.378], [9.676, 11.199, 7.883], [1.115, 5.286, 2.931], [10.584, 3.385, 3.68], [9.628, 2.733, 1.432], [2.629, 6.816, 4.427], [3.275, 10.707, 6.45], [1.027, 3.55, 7.823], [9.23, 7.754, 2.366], [9.154, 8.089, 4.994], [10.28, 9.659, 0.874], [7.431, 8.696, 10.399], [6.27, 8.372, 5.039], [5.412, 6.857, 8.38], [7.184, 6.205, 6.445], [3.817, 1.753, 1.684], [9.41, 5.192, 2.251], [11.058, 0.568, 1.774], [6.257, 1.022, 2.792], [4.247, 5.355, 2.411], [7.44, 6.315, 3.623], [1.02, 8.151, 0.051], [9.791, 7.844, 10.293], [5.4, 1.545, 10.928], [3.18, 0.843, 4.17], [0.262, 7.577, 3.779], [5.592, 4.383, 7.461], [4.167, 2.858, 8.942], [8.569, 8.459, 8.112], [11.144, 10.039, 9.722], [5.226, 9.866, 10.058], [4.518, 6.32, 6.036], [5.901, 3.182, 1.629], [6.83, 2.264, 5.051]], "P": [[8.488, 7.857, 9.43], [4.885, 2.431, 0.749], [6.699, 10.077, 10.348], [3.253, 3.753, 9.978], [6.321, 1.266, 6.02], [4.619, 3.238, 7.517], [11.148, 10.258, 2.02]], "Si": [[3.805, 8.981, 10.23], [5.746, 6.036, 7.039], [3.94, 10.924, 5.001], [7.3, 5.476, 10.768], [0.642, 2.733, 9.157], [8.327, 6.396, 2.308], [3.444, 2.154, 3.239], [7.074, 11.054, 2.105], [2.462, 9.64, 7.378], [9.307, 3.67, 2.708], [10.931, 8.888, 10.789], [5.58, 8.844, 3.706], [9.603, 1.153, 1.179], [8.249, 0.633, 8.228], [11.186, 10.96, 8.418], [1.569, 6.82, 3.202], [6.322, 2.623, 3.227], [0.911, 3.892, 3.704], [2.984, 6.823, 5.978], [1.883, 4.218, 6.68], [10.031, 8.26, 3.692]]}}, "structure_relaxed_by_dft": {"cubic_cell_side_angstrom": 11.238, "positions_angstrom": {"Al": [[8.967, 2.765, 10.15], [7.619, 7.28, 5.118]], "B": [[5.093, 6.586, 9.701], [4.659, 6.49, 2.531], [1.986, 8.625, 1.043]], "O": [[6.663, 9.72, 2.846], [5.743, 5.595, 10.396], [7.508, 6.325, 0.925], [10.598, 3.303, 9.851], [4.209, 9.679, 4.056], [4.053, 3.628, 0.084], [7.825, 3.337, 3.233], [3.411, 3.44, 6.643], [3.023, 9.528, 8.911], [5.361, 1.942, 7.109], [1.239, 3.887, 5.284], [5.11, 7.706, 2.646], [7.33, 10.919, 9.263], [3.089, 9.299, 0.393], [8.61, 0.307, 2.139], [0.647, 1.154, 8.828], [10.466, 9.897, 3.331], [1.336, 9.814, 1.914], [2.094, 5.767, 6.84], [2.265, 7.582, 1.97], [3.151, 5.099, 9.436], [7.395, 0.533, 6.832], [9.253, 1.11, 10.869], [6.87, 10.703, 0.501], [7.94, 4.046, 10.723], [8.012, 6.431, 9.584], [4.277, 7.475, 10.323], [2.002, 2.921, 10.18], [8.229, 2.148, 8.676], [4.796, 2.903, 3.844], [0.929, 10.2, 7.395], [2.651, 8.241, 6.678], [2.039, 2.891, 3.094], [5.48, 0.177, 5.404], [9.69, 11.227, 7.915], [1.118, 5.31, 2.979], [10.614, 3.388, 3.665], [9.609, 2.731, 1.444], [2.638, 6.865, 4.441], [3.267, 10.711, 6.44], [1.061, 3.53, 7.847], [9.263, 7.773, 2.357], [9.16, 8.12, 4.987], [10.289, 9.682, 0.866], [7.434, 8.712, 10.413], [6.272, 8.397, 5.049], [5.422, 6.85, 8.396], [7.19, 6.224, 6.441], [3.853, 1.759, 1.683], [9.421, 5.203, 2.26], [11.066, 0.568, 1.77], [6.281, 1.018, 2.803], [4.24, 5.35, 2.412], [7.459, 6.358, 3.625], [1.009, 8.165, 0.054], [9.786, 7.867, 10.315], [5.436, 1.544, 10.953], [3.206, 0.866, 4.175], [0.264, 7.611, 3.783], [5.6, 4.388, 7.467], [4.181, 2.867, 8.953], [8.571, 8.473, 8.135], [11.151, 10.047, 9.737], [5.24, 9.885, 10.086], [4.515, 6.326, 6.056], [5.933, 3.176, 1.628], [6.843, 2.241, 5.059]], "P": [[8.489, 7.876, 9.453], [4.918, 2.432, 0.747], [6.71, 10.095, 10.37], [3.28, 3.761, 9.999], [6.329, 1.255, 6.033], [4.631, 3.242, 7.527], [11.157, 10.28, 2.009]], "Si": [[3.809, 9.01, 10.24], [5.754, 6.044, 7.046], [3.944, 10.945, 5.0], [7.313, 5.49, 10.79], [0.66, 2.729, 9.188], [8.349, 6.419, 2.308], [3.465, 2.173, 3.235], [7.082, 11.062, 2.107], [2.461, 9.657, 7.391], [9.318, 3.68, 2.719], [10.938, 8.897, 10.806], [5.58, 8.854, 3.707], [9.606, 1.154, 1.179], [8.257, 0.635, 8.254], [11.204, 10.981, 8.442], [1.576, 6.849, 3.219], [6.345, 2.622, 3.242], [0.922, 3.89, 3.707], [2.981, 6.833, 5.997], [1.887, 4.199, 6.682], [10.051, 8.29, 3.692]]}}, "run_times": ["melt and quench on the learned potential PET-MAD-S 1.6 (with VASP's single points, to correct its pressure), 6 runs (99 to 103 atoms): 8,040 to 12,022 s each on 4 vCPUs (AMD EPYC).", "r²SCAN+rVV10 relaxation in VASP, 6 runs (99 to 103 atoms): 195 to 684 s each on 16 vCPUs (AMD EPYC, Intel Xeon).", "r²SCAN response to a field in VASP, 4 runs (99 to 103 atoms): 1,130 to 1,933 s each on 16 vCPUs (AMD EPYC).", "r²SCAN+rVV10 force constants in VASP, 4 runs (99 to 103 atoms): 431 to 839 s each on 16 vCPUs (AMD EPYC, Intel Xeon).", "r²SCAN+rVV10 elastic constants in VASP, 6 runs (99 to 103 atoms): 913 to 1,209 s each on 16 vCPUs (AMD EPYC).", "HSE06 levels in VASP, 4 runs (99 to 103 atoms): 103 to 301 s each on 16 vCPUs (AMD EPYC, Intel Xeon).", "r²SCAN optical spectrum in VASP, 4 runs (99 to 103 atoms): 447 to 717 s each on 16 vCPUs (AMD EPYC).", "r²SCAN response to a field in VASP (again, by damped steps, as the Born charges had missed their sum rule) (99 atoms): 1,089 s on 16 vCPUs (Intel Xeon)."]}